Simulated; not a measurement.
{"formula": "Cs2PbNb6Br18", "space_group": "R-3", "property": "electric field gradients and quadrupole couplings", "method": {"name": "r²SCAN+rVV10", "program": "dft", "known_error": "In our tests on 74 crystals, 83 quadrupole couplings of various elements lay typically 10% from the measured ones, and within 25% four times in five, though small ones can be far off."}, "notes": ["The gradients are for atoms at rest. Vzz is the tensor's principal value of largest size. A coupling is the size of eQVzz/h, for the isotope's tabulated quadrupole moment Q (Stone, IAEA, INDC(NDS)-0833, 2021). A site's number counts its element's sites in the structure's order.", "Spin–orbit coupling is left out, which can move the gradients at and beside Pb. In our tests it moved some heavy elements' by next to nothing, and Bi's in Bi₂Se₃ by over half.", "We haven't compared a gradient at Pb with measurement, so the known error doesn't cover it."], "caution": "Some of these results are doubtful; see the notes after them.", "values": {"sites": {"Cs": {"Vzz_1e21_V_per_m2": 3.08, "asymmetry": 0.0, "isotope": "133Cs", "quadrupole_coupling_size_MHz": 0.256, "highest_NQR_line_MHz": 0.055}, "Pb": {"Vzz_1e21_V_per_m2": -0.66, "asymmetry": 0.0}, "Nb": {"Vzz_1e21_V_per_m2": -6.22, "asymmetry": 0.02, "isotope": "93Nb", "quadrupole_coupling_size_MHz": 48.1, "highest_NQR_line_MHz": 8.01}, "Br1": {"Vzz_1e21_V_per_m2": 24.6, "asymmetry": 0.49, "Vzz_axis": "at 13° to its shortest bond (to Nb)", "isotope": "79Br", "quadrupole_coupling_size_MHz": 183, "highest_NQR_line_MHz": 95.3}, "Br2": {"Vzz_1e21_V_per_m2": -17.7, "asymmetry": 0.91, "Vzz_axis": "at 89° to its shortest bond (to Nb)", "isotope": "79Br", "quadrupole_coupling_size_MHz": 132, "highest_NQR_line_MHz": 74.6}, "Br3": {"Vzz_1e21_V_per_m2": -19.2, "asymmetry": 0.81, "Vzz_axis": "at 88° to its shortest bond (to Nb)", "isotope": "79Br", "quadrupole_coupling_size_MHz": 144, "highest_NQR_line_MHz": 79.3}}}, "structure": {"cell": {"a": 9.914, "c": 27.388}, "sites": [["Cs", "6c", 0, 0, 0.2774], ["Pb", "3a", 0, 0, 0], ["Nb", "18f", 0.0324, 0.1861, 0.5439], ["Br", "18f", 0.0336, 0.2642, 0.9369], ["Br", "18f", 0.0394, 0.2288, 0.3919], ["Br", "18f", 0.063, 0.2511, 0.1658]], "relaxed_in": "r²SCAN+rVV10", "starting_structure": "a guess, made by putting other elements into another crystal's structure, and relaxing or resizing it with learned potentials"}, "ground_state": {"method": "r²SCAN+rVV10", "program": "dft", "energy_above_hull_meV_per_atom": 0, "magnetic_order": "none"}, "notes_on_the_results": {"notes": ["By Löwdin's projections, Br1's p orbital along the axis of Vzz holds 1.68 electrons, and the two across it 1.89 each on average; Br2's p orbital along the axis of Vzz holds 1.84 electrons, and the two across it 1.68 each on average; Br3's p orbital along the axis of Vzz holds 1.85 electrons, and the two across it 1.68 each on average. These counts move charge from anions to cations, so they compare only between sites with like neighbours, and to about 0.03 electron. In our tests such counts followed large changes of a gradient, but not always those of about 10%.", "Where the asymmetry is near 1, Vzz's sign and axis say little.", "The remaining notes are on the crystal's structure and ground state.", "Spin–orbit coupling narrows the gap in r²SCAN+rVV10 little, if at all. In our tests on such compounds of Pb, Bi or Po, that gap was typically 20 to 30% narrower than HSE06's, which may itself be too wide."]}, "run_times": {"this_property": ["r²SCAN+rVV10 single point with electric field gradients (27 atoms, 4×4×4 k-mesh): 38 s on 16 vCPUs (Intel Xeon).", "r²SCAN+rVV10 single point (27 atoms, 4×4×4 k-mesh): 19 s on 16 vCPUs (AMD EPYC).", "Together these used 15 vCPU-minutes."]}}